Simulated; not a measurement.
{"formula": "Ni8Al2Si", "space_group": "C2/m", "property": "plasma frequency and Fermi velocity", "method": {"name": "r²SCAN", "program": "The DFT code and BoltzTraP2 26.3.1", "known_error": "In our tests on 28 metals, its plasma frequencies missed the measured ones by 13% in the median and were mostly too high, most of all in the magnets Fe and FeSn, at 1.7 and 2.6 times the measured."}, "notes": ["BoltzTraP2 interpolated the bands from 9898 irreducible k-points. The sums over the Fermi surface are at 300 K, without spin–orbit coupling. The plasma frequency is Drude's, unscreened. All electrons are taken to have one mean free path λ, which isn't calculated. Correlations that make electrons heavier are left out."], "values": {"plasma_frequency_eV": 4.21, "rms_fermi_velocity_1e5_m_per_s": 3.12, "resistivity_times_mean_free_path_1e-16_ohm_m2": 9.68, "lowest_plasma_frequency_eV": 3.86, "highest_plasma_frequency_eV": 4.73, "resistivity_times_mean_free_path_along_best_axis_1e-16_ohm_m2": 8.24, "resistivity_times_mean_free_path_along_worst_axis_1e-16_ohm_m2": 11.2}, "structure": {"cell": {"a": 12.52, "b": 3.641, "c": 5.447, "beta": 105.02}, "sites": [["Ni", "4i", 0.0905, 0, 0.4488], ["Ni", "4i", 0.1736, 0, 0.9145], ["Ni", "4i", 0.3564, 0, 0.8113], ["Ni", "4i", 0.462, 0, 0.2672], ["Al", "4i", 0.2815, 0, 0.3468], ["Si", "2a", 0, 0, 0]], "relaxed_in": "r²SCAN", "starting_structure": "a calculated one from the Alexandria database"}, "ground_state": {"method": "r²SCAN", "program": "dft", "energy_above_hull_meV_per_atom": 77, "magnetic_order": "none"}, "notes_on_the_results": {"notes": ["The plasma frequency is 4.73 eV at 3° from c, 4.00 at 3° from the normal to the bc plane and 3.86 along b, with a root mean square of 4.21. On their own k-mesh, these sums have 0.76 states per eV and atom at the Fermi level.", "The resistivity times λ is 8.24 × 10⁻¹⁶ Ω m² along c, 10.1 along b and 11.2 normal to the bc plane, with a harmonic mean of 9.68."]}, "run_times": {"this_property": ["r²SCAN single point with band energies, 23 runs (11 atoms, 392 k-points): from 11 s (bands at 184 k-points) to 25 s (bands at 900 k-points) on 16 vCPUs, summing to 7.3 min.", "BoltzTraP2, band interpolation and Boltzmann transport, 3 runs (11 atoms): from 5 s (7 bands, 184 irreducible k-points) to 10 s (7 bands, 1,326 irreducible k-points) on 4 vCPUs (Intel Xeon), summing to 21 s.", "BoltzTraP2, band interpolation and Boltzmann transport, 2 runs (11 atoms, 8 bands): 36 s (3,724 irreducible k-points) and 4.1 min (9,898 irreducible k-points) on 32 vCPUs.", "Together these used 4.5 vCPU-hours."]}}